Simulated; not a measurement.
{"fragment": "SiH3SiH2", "formula": "Si2H5", "covered_by": "Br*, 8 in the cell, or 6.5 a nm²", "face": "tetragonal MoSi₂(112)", "about": "Part of a network of reactions for the thermal atomic layer deposition of MoSi2 on itself. The slab was cut from the crystal at rev-vdW-DF2's lattice (a = 3.215, c = 7.867 Å), and is 8.3 Å thick, with its lowest 57% of atoms held and Si outermost. In rev-vdW-DF2 it had the lowest surface energy of 19 endings of 9 low-index faces that aren't polar, each in its smallest cell, at chemical potentials midway between those of the film's equilibria with its two neighbouring solids. In rev-vdW-DF2's tests of this slab with Cl, CO and an adatom, a finer k-mesh than the energies' moved an energy of adsorption by up to 0.02 eV (1.8%), a wider cell (where the site was the same) by 0.03 eV (2.3%), and more held layers by 0.09 eV (7.4%), where the percentages are of those energies' mean size. Its outer atoms shift off their symmetric places, in patterns that lie within 0.02 eV a cell of one another. The film is taken to be this form of the crystal, though it may grow in another, or be amorphous.", "method": "Plane-wave PAW DFT in our DFT code. rev-vdW-DF2 made the structures and vibrations, from starts that learned potentials proposed, and r²SCAN+rVV10, optB88-vdW and RPBE are single points on those structures. optB88-vdW is close kin to rev-vdW-DF2, so their agreement shows little. RPBE has no dispersion, so it binds large fragments too weakly, to the slab and to each other. A star marks what is adsorbed. Energies are electronic, with no zero-point energy unless they say so. PET-MAD ran with D3 dispersion. The slab is Mo24Si60, with its lowest 48 atoms held, in a cell of 1.24 nm² by 27.5 Å, with a dipole correction. Its k-mesh is 2×2 shifted for structures and 3×3 for energies, which are extrapolated from a Gaussian smearing of 0.2 eV. Each energy had a search for lower electronic states. rev-vdW-DF2's also tested for a magnet, and the other methods have spin only where it found one. In a bond or a structure the slab's atoms are marked (s) and the layer's (l), and z is from the slab's highest atom under the layer alone. Atoms count as bonded within 1.22 times the sum of their covalent radii plus 0.1 Å, and hollows of different stacking aren't told apart. Wavenumbers are with the slab held still, so by the reduced mass the stretch of a bond to one of its atoms is too low, by up to about half where that atom is much the lighter. The layer is held still too, so the stretch of a heavy atom's bond to one of its light atoms can be several times too low. The layer's copies are spectators, and whatever the equation names is added to them. Every structure has that same count, which stay whole on the slab but are arranged anew, and its energy is taken against the layer alone, as its own search arranged it, which needn't be the lowest way. What is added can squeeze the spectators into the rest of a small cell, which can cost more than on a wide face at this coverage. Only a metal atom that is added, bare or in a complex, may bond to spectators, and not if one of its ligands is their like. Any other bond to one counts as another species, and so as another step. Whether such a layer would form, or last at a process's temperature, isn't tested here.", "the_layer_alone_in_rev-vdW-DF2": {"copies_by_their_bonds": {"Br to 1 Si": 6, "Br to 1 Mo and 1 Si": 2}, "it_rebuilds_the_face": "It moves atoms of the slab by up to about 0.9 Å."}, "known_errors": ["Against 9 binding energies of H, O and small molecules on Ru, Rh and Ir, derived from measurements, the mean absolute error was 0.33 eV (29% of the mean size) in rev-vdW-DF2, 0.49 (43%) in r²SCAN+rVV10, 0.33 (29%) in optB88-vdW and 0.29 (25%) in RPBE. In rev-vdW-DF2, all of them were too strong. RPBE's error is mostly that of NH₃ and two alkanes, which it binds too weakly or not at all. In rev-vdW-DF2, 7 differences between them of over 0.2 eV (0.61 on average) were 25% off, and 100% had the right sign. So rev-vdW-DF2 missed our pass mark (0.2 eV and 25%, with differences under 50% off and 85% right in sign). Trends between faces are barely tested. No measured case had a halogen, a precursor or a large ligand, or was on Mo or a compound.", "That check is of clean faces. Among spectators only two values were checked, water's binding among O on Ru and CO's barrier to burning among O on Rh (with 0.44 of a layer, against the measured 0.5), and the mean absolute error was 0.18 eV (20% of the mean size) in rev-vdW-DF2, 0.33 (37%) in r²SCAN+rVV10, 0.18 (21%) in optB88-vdW and 0.27 (30%) in RPBE. These are too few for a pass.", "A lower arrangement may exist. A fragment that is no step's reactant has seldom had such a start.", "Of 161 random states and tops on covered faces, a search twice as long from another seed found one lower by over 0.1 eV for 29 (18%), by 1.12 eV at most, and only a higher one for 25. It found one for 1 of the 2 that had none.", "In 14 random cases with no spin in the narrower cells, VASP's r²SCAN+rVV10 gave the saddles' heights over their two ends within 0.008 eV of this program's on average (1.0% of their mean size), and 0.04 eV at worst."], "search": "The learned potential PET-MAD relaxed 124 starts, and then 64 changes to the lowest. Some were set aside, as it bonded to a spectator (19 starts); a spectator rose out of contact with the slab (11 starts); it broke up (3 starts). Another learned potential relaxed the lowest again. DFT relaxed 5 of the proposed structures.", "reaction": "2 SiH4(g) → SiH3SiH2* + 1.5 H2(g)", "its_energy_eV": {"covered": {"rev-vdW-DF2": -0.12, "r²SCAN+rVV10": -0.14, "optB88-vdW": -0.17, "RPBE": 1.1, "range": "1.27 eV, 332% of their mean size (0.05 eV without RPBE)", "signs": "differ, but only by RPBE's"}, "clean": {"rev-vdW-DF2": -0.91, "r²SCAN+rVV10": -0.96, "optB88-vdW": -0.94, "RPBE": -0.37}}, "rise_from_the_clean_face_eV": {"rev-vdW-DF2": 0.8, "r²SCAN+rVV10": 0.82, "optB88-vdW": 0.76, "RPBE": 1.47, "range": "0.71 eV, 74% of their mean size (0.06 eV without RPBE)", "signs": "agree"}, "in_rev-vdW-DF2": {"bonded": "Si to 1 Si", "bonded_on_the_clean_face": "Si to 1 Si", "bonds_to_the_slab_Å": {"Si1–Si(s)": [2.37]}, "own_bonds_Å": {"Si1–H2": 1.5, "Si1–H3": 1.5, "Si1–Si4": 2.35, "Si4–H5": 1.49, "Si4–H6": 1.49, "Si4–H7": 1.49}, "bader_charge_e": 0.14, "bader_charges_e": {"Si1": 1.32, "H2": -0.63, "H3": -0.62, "Si4": 2.01, "H5": -0.64, "H6": -0.64, "H7": -0.65}, "work_function_eV": {"the_layer_alone": 5.46, "with_it": 5.19}, "wavenumbers_cm-1": "46 75 105 127 201 250 367 424 476 489 641 659 835 872 908 919 2094 2143 2146 2160 2179", "to_the_nearest_spectators_Å": ["H2–Br(l) 3.00", "H6–Br(l) 3.01", "H3–Br(l) 3.63"], "structure_Å": "Si1 0.00 0.00 2.29; H2 -0.40 -1.29 2.93; H3 1.49 0.01 2.13; Si4 -0.62 1.82 3.64; H5 0.45 2.03 4.66; H6 -0.78 3.07 2.84; H7 -1.90 1.53 4.35; Si(s) -0.59 0.06 -0.01; Br(l) -2.53 -3.33 2.43; Br(l) -3.07 4.18 1.22; Br(l) 5.12 -0.02 2.23"}, "notes_on_the_results": {"doubts": ["SiH3SiH2*, with the layer, moves an atom of the slab by about 1.07 Å, so it doesn't simply lie on the face as that was cut."]}, "run_times": ["a search for a fragment's layers with the learned potential PET-MAD (102 atoms): 2,178 s on 16 vCPUs (AMD EPYC).", "anneals by molecular dynamics, and relaxations with a learned potential, and not DFT (92 atoms): 84 s on one shared H100.", "relaxations with a learned potential, and not DFT, 2 runs (92 to 99 atoms): 1 to 2 s each on one shared H100.", "rev-vdW-DF2 relaxation of a slab in our DFT code, 10 runs (92 to 99 atoms): 58 to 270 s each on 16 vCPUs (AMD EPYC, Intel Xeon).", "rev-vdW-DF2 single point on a slab in our DFT code, with a search for lower electronic states, 4 runs (92 to 99 atoms): 41 to 251 s each on 16 vCPUs (AMD EPYC, Intel Xeon).", "a search for a fragment's poses with the learned potential PET-MAD (91 atoms): 142 s on 16 vCPUs (AMD EPYC).", "a search for a fragment's poses among spectators with the learned potential PET-MAD (99 atoms): 644 s on 16 vCPUs (AMD EPYC).", "r²SCAN+rVV10 single point on a slab in our DFT code, with a search for lower electronic states, 2 runs (92 to 99 atoms): 133 to 161 s each on 16 vCPUs (AMD EPYC).", "optB88-vdW single point on a slab in our DFT code, with a search for lower electronic states, 2 runs (92 to 99 atoms): 41 to 49 s each on 16 vCPUs (AMD EPYC).", "RPBE single point on a slab in our DFT code, with a search for lower electronic states, 2 runs (92 to 99 atoms): 48 to 52 s each on 16 vCPUs (Intel Xeon).", "rev-vdW-DF2 force constants of an adsorbate by finite differences in our DFT code, 2 runs (99 atoms): 223 to 408 s each on 16 vCPUs (AMD EPYC)."]}